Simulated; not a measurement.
{"formula": "Rb4In2S5", "space_group": "P-1", "property": "lattice thermal conductivity", "of": {"temperature_K": 300}, "method": {"name": "the phonons' Boltzmann equation with three-phonon, four-phonon and isotope scattering, and wave-like tunnelling between branches, on forces from r²SCAN+rVV10", "program": "The DFT code, phono3py 4.13 and FourPhonon 1.3, with our own scripts for the force constants", "known_error": "In our tests near 300 K, some in PBEsol, crystals that were too anharmonic for this method or had imaginary modes came out at 0.3 to 4 times the measured value."}, "notes": ["The crystal is taken as perfectly ordered, and any mixing of its elements on one kind of site, as in a solid solution, would usually lower the conductivity, and greatly if their masses differ widely.", "An element's sites are numbered in the order in which the structure lists them.", "Wavevectors q are in the reciprocal axes of the conventional cell.", "The remaining notes are on the crystal's structure and ground state.", "The gap in r²SCAN+rVV10 is typically 20 to 30% too narrow, by our tests."], "caution": "Some of these results are doubtful; see the notes after them.", "values": {"conductivity_W_per_m_K": null}, "structure": {"cell": {"a": 7.529, "b": 9.31, "c": 10.845, "alpha": 73, "beta": 70.46, "gamma": 85.87}, "sites": [["Rb", "2i", 0.0059, 0.2891, 0.4136], ["Rb", "2i", 0.0399, 0.6845, 0.0479], ["Rb", "2i", 0.27, 0.9716, 0.1616], ["Rb", "2i", 0.3813, 0.3204, 0.5887], ["In", "2i", 0.3761, 0.9078, 0.6714], ["In", "2i", 0.4698, 0.5041, 0.159], ["S", "2i", 0.2279, 0.0221, 0.8498], ["S", "2i", 0.2397, 0.6102, 0.3197], ["S", "2i", 0.2847, 0.0196, 0.4588], ["S", "2i", 0.3002, 0.6319, 0.7325], ["S", "2i", 0.3251, 0.3407, 0.0694]], "relaxed_in": "r²SCAN+rVV10", "starting_structure": "a calculated one from the Materials Project"}, "ground_state": {"method": "r²SCAN+rVV10", "program": "dft", "energy_above_hull_meV_per_atom": 1, "magnetic_order": "none"}, "notes_on_the_results": {"notes": ["The conductivity isn't settled, since at 300 K the calculated widths of its phonons are on average 14.2% of their frequencies, and we trust this perturbation theory only up to 8%. Without four-phonon scattering, whose calculated rates are unsure once they are so high, the mean width would be 8.9%. The fitted force constants give no imaginary phonon.", "The solution itself came to 0.30 W/(m K), as a mean over directions. That and the figures below may be far off, and count as no values. In our tests, crystals that were too anharmonic mostly came out at 0.4 to 0.9 times their measured conductivities, but CuI at 4 times. The force constants were fitted to the forces in 142 randomly displaced supercells, with Born charges found by perturbation theory with r²SCAN.", "By direction, the solution came to 0.24 W/(m K) along a, 0.30 along b and 0.33 along c, and its principal values are 0.23, 0.30 and 0.36. The lowest lies 17° from a.", "The heat capacity is 1.26 MJ/(m³ K). In displacements as large as classical thermal motion's, the cubic forces are 24% of the harmonic ones. The strongest bonds set that figure, which says little of a loosely held atom. Over all the modes, most of which carry little heat, the phonons' widths are on average 14.2% of their frequencies, and would be 8.9% without four-phonon scattering. Four-phonon collisions make 30% of the scattering of those that carry the heat.", "Half of the heat is carried by phonons below 63 cm⁻¹, and nine tenths below 305, in a spectrum that reaches 365 and whose widest gap runs from 189 to 244. Half is carried by free paths of over 0.78 nm, in modes that hold 4.4% of the heat capacity. Half is carried by phonons that are faster than 0.92 km/s, and half by those that live longer than 0.98 ps. These medians follow whichever modes still carry the heat, so more scattering can raise them.", "By frequency, in steps of 50 cm⁻¹ from zero, the shares of the heat are 44, 24, 7, 4, 0, 11 and 8%, with 3% above 350. By branch, counted from the lowest at each wavevector, the first 6 carry 5, 20, 5, 7, 1 and 1%, and the other 60 together 61%.", "These are the 8 modes with the largest shares of the heat on this mesh of 315 wavevectors, each with its number of equivalent wavevectors, its frequency, speed and lifetime, and their joint share: branch 2 at q = (1/9, 0, 1/5), ×2, 13 cm⁻¹, 1.8 km/s, 14 ps, 3.5%; branch 2 at q = (0, 0, 1/5), ×2, 12 cm⁻¹, 1.9 km/s, 11 ps, 3.1%; branch 4 at q = (0, 0, 1/5), ×2, 23 cm⁻¹, 3.2 km/s, 2.8 ps, 2.2%; branch 2 at q = (1/9, 1/7, 1/5), ×2, 15 cm⁻¹, 1.9 km/s, 7.8 ps, 2.0%; branch 2 at q = (1/9, 0, 0), ×2, 9 cm⁻¹, 1.7 km/s, 9.1 ps, 1.7%; branch 2 at q = (0, 1/7, 1/5), ×2, 14 cm⁻¹, 2.0 km/s, 5.8 ps, 1.7%; branch 1 at q = (0, 1/7, 0), ×2, 8 cm⁻¹, 1.5 km/s, 12 ps, 1.6%; branch 2 at q = (0, 1/7, 0), ×2, 9 cm⁻¹, 1.7 km/s, 6.8 ps, 1.2%. The modes nearest Γ also stand for the longer waves that the mesh misses, so their shares, and those of the lowest frequencies, depend on the mesh. The four-phonon rates are sampled at random, so the lifetime and share of a mode that is scattered mostly that way can be far off.", "It would be 21% higher without four-phonon scattering, 1% higher with one isotope of each element, and the same by relaxation times, which treat every collision as resisting the flow. Tunnelling between modes gives 66% of it, or 0.20 W/(m K), which is left out of the shares of the heat above. Our own correction for the longest sound waves, which phono3py's mesh samples poorly, gives 3% of the conductivity. In grains of 100 nm, whose walls scatter every phonon, it is 0.29 W/(m K), or 97% as much. That includes 0.20 W/(m K) of tunnelling, which was calculated again with the walls' scattering added to the modes' widths. Of the heat in those grains, tunnelling aside, half is carried below 67 cm⁻¹ and nine tenths below 306, and the lowest three branches carry 27%. With tunnelling, the conductivity within such a grain is 0.23 W/(m K) along a, 0.30 along b and 0.33 along c. Tunnelling isn't calculated again for the mean values without four-phonon scattering and with one isotope of each element, but is held at 0.20 W/(m K).", "By the fitted force constants, the lowest optical mode at Γ is 19 cm⁻¹, with 90% of its kinetic energy on Rb (85% on Rb3); and the lowest mode of the waves that double the cell, at q = (0, 0, 1/2), is 15 cm⁻¹, with 90% of its kinetic energy on Rb (83% on Rb3). Under 40 cm⁻¹ the fit can be off by tens of cm⁻¹, and can hide a weak instability. A mode can be low because its atoms are heavy, so these shares needn't show which atom is held most loosely.", "At 300 K its phonons are strongly damped. Heat then also shifts their frequencies, which is left out, and can change the value by a third or more.", "A separate calculation of its harmonic spectrum, by frozen waves, found no imaginary mode at its own wavevectors."]}, "run_times": {"this_property": ["Drawing of randomly displaced supercells: 3 s on 4 vCPUs (AMD EPYC).", "r²SCAN+rVV10 single point, 146 runs: from 9 s (66 atoms, 4 k-points) to 1.9 min (110 atoms, 2×2×2 k-mesh) on 16 vCPUs, summing to 74 min.", "r²SCAN DFPT permittivity and Born charges with their ground state (22 atoms, 36 k-points, further k-points of its own for the field's response): 5 s on one H100 GPU.", "phono3py and FourPhonon, phonon Boltzmann transport with three-phonon scattering and randomly sampled four-phonon processes, after a fit of force constants to given forces (22 atoms, 315 three-phonon q-points): 17 min on 16 vCPUs (AMD EPYC).", "Together these used 24 vCPU-hours and 5 s of an H100."]}}